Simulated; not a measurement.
{"formula": "NiCu", "space_group": "P-6m2", "property": "altermagnetism and spin splitting", "method": {"name": "r²SCAN", "program": "dft", "known_error": "Its classing of a given order agreed with a second analysis for all 137 antiferromagnets in our tests, so it is as sure as the calculated order and structure."}, "caution": "The crystal's structure or ground state is in some doubt; see the notes after the results.", "values": {"is_altermagnet": false, "largest_spin_moment_within_a_sphere_μB": 0.44}, "structure": {"cell": {"a": 2.474, "c": 4.112}, "sites": [["Ni", "1a", 0, 0, 0], ["Cu", "1d", "1/3", "2/3", 0.5]], "relaxed_in": "r²SCAN", "starting_structure": "a calculated one from the Alexandria database"}, "ground_state": {"method": "r²SCAN", "program": "dft", "energy_above_hull_meV_per_atom": 56, "magnetic_order": "antiferromagnetic", "kind_of_order_is_decided_in_this_method": false}, "notes_on_the_results": {"notes": ["In the calculated order, spins are parallel out to 2.47 Å, and opposed in all of the Ni–Ni pairs at 4.11 Å and in none at 4.29 Å. The real crystal's pattern can be another.", "It isn't an altermagnet, since a translation takes one spin's atoms to the other's, which makes the two spins' bands the same at every k-point. None of the orders that were searched is one.", "The remaining notes are on the crystal's structure and ground state.", "Another structure of this formula, one from the Materials Project in space group R-3m, lies 17 meV per atom below the crystal.", "The magnetic order is undecided, since the lowest states are too close to rank with confidence. DFT often gives a metal weak moments that the real one lacks, so this one's may not be real."]}}